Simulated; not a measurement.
{"formula": "ZnGa2Br8", "space_group": "C2/m", "property": "band gap", "method": {"name": "HSE06, without phonons or spin–orbit coupling, but for the values that name the coupling", "program": "dft"}, "notes": ["HSE06's band edges were sought on its k-mesh, at points where the ground state's bands lie at or near their edges, and where its own levels pointed to a narrower gap. So a place that symmetry doesn't fix is usually taken from those bands, and is only rough.", "Coordinates of k are in the reciprocal axes of the conventional cell."], "caution": "The crystal's structure or ground state is in some doubt; see the notes after the results.", "structure": {"cell": {"a": 13.263, "b": 7.972, "c": 6.25, "beta": 91.63}, "sites": [["Zn", "2a", 0, 0, 0], ["Ga", "4i", 0.1764, 0, 0.6178], ["Br", "4i", 0.1734, 0, 0.2433], ["Br", "4i", 0.3417, 0, 0.7313], ["Br", "8j", 0.0821, 0.2248, 0.7628]], "relaxed_in": "r²SCAN+rVV10", "starting_structure": "a calculated one from the Alexandria database"}, "values": {"band_gap_eV": 4.16, "gap_type": "indirect, but nearly direct", "valence_top_at": "near k = (0.33, 0, 0.12)", "conduction_bottom_at": "Γ", "least_direct_gap_eV": 4.19, "least_direct_gap_at": "Γ", "band_gap_with_spin_orbit_eV": 4.07}, "ground_state": {"method": "r²SCAN+rVV10", "program": "dft", "energy_above_hull_meV_per_atom": 11, "band_gap_eV": 3.4, "magnetic_order": "none"}, "notes_on_the_results": {"notes": ["At their nearest, the two edges' k-points lie 0.20 Å⁻¹ apart.", "The gap with spin–orbit coupling is HSE06's, less the 0.09 eV that the coupling takes from the gap in r²SCAN on this structure.", "In r²SCAN the coupling makes the gap direct.", "The remaining notes are on the crystal's structure and ground state.", "The crystal's relaxation moved far from the starting structure."], "on_the_method": {"known_error": "In our tests on ten ionic halides to which it gave 4 to 6 eV, HSE06 was 1.1 to 2.6 eV narrower than the measured band gap."}}, "run_times": {"this_property": ["HSE06 single point with band energies (11 atoms, 18 k-points, bands at 7 k-points): 22 s on 16 vCPUs (Intel Xeon).", "r²SCAN single point, 2 runs (11 atoms): 15 s (30 k-points) and 32 s (120 k-points) on 4 vCPUs (Intel Xeon).", "r²SCAN single point with band energies (11 atoms, 30 k-points, bands at 68 k-points): 10 s on 16 vCPUs (Intel Xeon).", "r²SCAN single point with band energies (11 atoms, 30 k-points, bands at 45 k-points): 30 s on 4 vCPUs (Intel Xeon).", "r²SCAN+SOC single point with band energies (11 atoms, 30 k-points, with a search for the band edges over many further k-points): 21 s on 16 vCPUs (Intel Xeon).", "Together these used 19 vCPU-minutes.", "Of these, the runs added for a study of the band edges with spin–orbit coupling (methods run: r²SCAN, r²SCAN+SOC) used 13 vCPU-minutes.", "A calculation may also rest on runs that weren't added for it."]}}